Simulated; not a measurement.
{"formula": "BaPd2In", "space_group": "R-3m", "property": "relaxed structure and formation energy", "method": {"name": "r²SCAN", "program": "dft", "known_error": "On alloys and other crystals with few anions or none in our tests, it missed measured formation enthalpies by 0.05 eV per atom and volumes by 1.5% on average. Its competing phases and elements may have used one too. Put on one zero, their energies agreed within 0.13 meV per atom in nine of ten, but about one magnetic run in fifty ended in another state."}, "notes": ["A learned potential took the relaxation's first steps, and DFT finished it. No distortion of lower symmetry was looked for, except any that an order of spins or orbitals brings, so the crystal may be unstable against one.", "The hull is built from a list of measured and predicted phases of these elements, in the same method. Most of those were relaxed by a learned potential and then loosely by DFT, which in a few left the potential's cell as it was.", "In our tests the cohesive energies of 22 transition metals missed by 0.4 eV per atom on average, and a compound carries its elements' errors in proportion.", "The states at the Fermi level are averaged over about 0.1 eV.", "The formation energy is relative to bcc Ba, fcc Pd (ferromagnetic in r²SCAN, unlike the real metal; the moments lower that metal by about 10 meV per Pd atom) and tetragonal In."], "values": {"formation_energy_eV_per_atom": -0.691, "energy_above_hull_meV_per_atom": 10, "cohesive_energy_eV_per_atom": 3.85, "band_gap_eV": 0.0, "states_at_fermi_level_per_eV_per_atom": 0.5, "unenhanced_sommerfeld_coefficient_mJ_per_K2_per_mol_of_atoms": 1.19, "density_g_per_cm3": 7.43, "volume_Å3_per_atom": 25.99, "magnetic_order": "none", "dimensions_of_bonding": 3, "is_polar": false, "nearest_neighbours_Å": {"Pd–In": 2.73, "Ba–Pd": 3.23}, "neighbours": {"Ba": "8 Pd (2 at 3.23 and 6 at 3.54 Å) and 6 In at 3.86 Å", "Pd": "3 In at 2.73 Å, 3 Pd at 2.85 Å and 4 Ba (1 at 3.23 and 3 at 3.54 Å)", "In": "6 Pd at 2.73 Å and 6 Ba at 3.86 Å [distorted icosahedron]"}, "lowest_mixture_of_other_formulas": [{"formula": "BaPd3In2", "space_group": "P6mm", "share_of_atoms": 0.5, "formation_energy_eV_per_atom": -0.707, "structure_is_from": "our own calculations"}, {"formula": "BaPd2", "space_group": "Fd-3m", "share_of_atoms": 0.25, "formation_energy_eV_per_atom": -0.648, "structure_is_from": "the Materials Project"}, {"formula": "BaPdIn", "space_group": "C2/m", "share_of_atoms": 0.25, "formation_energy_eV_per_atom": -0.687, "structure_is_from": "Alexandria"}], "energy_above_that_mixture_meV_per_atom": -4}, "structure": {"cell": {"a": 4.66, "c": 16.583}, "sites": [["Ba", "3a", 0, 0, 0], ["Pd", "6c", 0, 0, 0.1946], ["In", "3b", 0, 0, 0.5]], "relaxed_in": "r²SCAN", "before_relaxation": {"source": "a calculated one from the Alexandria database", "space_group": "R-3m", "cell": {"a": 4.7, "c": 16.71}, "sites": [["Ba", "3a", 0, 0, 0], ["Pd", "6c", 0, 0, 0.1953], ["In", "3b", 0, 0, 0.5]]}}, "notes_on_the_results": {"notes": ["The crystal lies 10 meV per atom above another structure of this formula, one from OQMD in space group Pmmn. That structure has a formation energy of −0.701 eV per atom and 26.0 Å³ per atom, and is listed with 8 atoms in its primitive cell. On its own mesh of k-points, that structure's gap is zero in r²SCAN.", "No lower state came from starting with parallel spins."]}, "run_times": {"relaxation_and_ground_state": ["The learned potential PET-MAD, first guess at the structure, which DFT may not use (4 atoms): 16 s on 4 vCPUs (AMD EPYC).", "r²SCAN single point, 4 runs (4 atoms): from 6 s (320 k-points, light settings) to 13 s (320 k-points, spin-polarised, light settings) on 4 vCPUs (AMD EPYC), summing to 34 s.", "r²SCAN relaxation (4 atoms, 432 k-points, 5 steps): 13 s on 4 vCPUs (AMD EPYC).", "r²SCAN relaxation (4 atoms, 1,960 k-points, 6 steps): 18 s on 16 vCPUs (AMD EPYC).", "r²SCAN single point with band energies (4 atoms, 500 k-points, bands at 208 k-points): 19 s on 4 vCPUs (AMD EPYC).", "Together these used 10 vCPU-minutes."]}}